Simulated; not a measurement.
{"subject": "A step of wet etching: the Ge–H bond of GeH(GeH₃)₂–H, attacked in water by HF₂⁻, with 6 further water molecules", "context": "The cluster is a free molecule that stands for one site of germanium, with no lattice to hold it. The etchant is met in buffered and dilute HF. Clusters and etchants are crossed systematically, so this needn't be a workable etch, and one step's rate isn't a film's etch rate.", "cluster_smiles": "[GeH3][GeH:1]([GeH3])[H:2]", "etchant_smiles": "[F-:3].F", "numbered_atoms": "1 is the centre, 2 leaves it, and 3 or an atom like it attacks. Protons on N, O, S and halogens are free to move, so the names are of the starting forms.", "total_charge": -1, "method": {"search": "A learned potential (OrbMol-v2), with a correction for the solvent that we fitted to DFT, searched at random for the complexes, intermediates and saddles, with protons passing directly or by way of the other molecules. It kept only paths on which the named etchant breaks the named bond, though a water may bind the centre too, and which leave the cluster's other bonds whole. So an attack by another of the molecules, on another bond or on a capping group may be faster. Most of that search ran on a quicker network that we taught to copy the potential, which then refined the lowest. All structures are closed shells, so no path by way of radicals, or of the solid's own electrons and holes, was searched.", "structures_and_vibrations": "B3LYP-D4 in PySCF, in a C-PCM continuum of water with SMD's radii (but at least 2 Å for metals), then converged the lowest candidates, followed each saddle downhill to both its ends by relaxations in short steps, and gave the vibrations, by differences of its forces. Its basis is def2-SVP on H to F, and def2-TZVP on heavier atoms without the main groups' f functions, with diffuse functions on N, chalcogens and halogens. Every structure, vibration and energy here is from DFT or beyond. ", "energies": "Final energies are single points by PySCF, in the def2-TZVPD basis with density fitting, in SMD's continuum of water at 25 °C, with SMD18's radii for Br and I and at least 2 Å for each metal. Elements past Kr have def2's scalar-relativistic core potentials, and there is no other relativity, no spin–orbit coupling and no counterpoise correction. The second continuum is C-PCM, with 1.2 times the van der Waals radii (1.32 Å for H, and at least 2.4 Å for metals) and no surface tensions. The values in a vacuum are on the same structures. There most ions with two or more negative charges don't bind their last electrons, which only the basis holds in. CCSD(T) is a composite estimate of its basis limit in a vacuum, with ωB97M-V's solvation energy added: Hartree–Fock in quadruple zeta, MP2's correlation extrapolated from triple and quadruple zeta (both by PySCF), and Psi4's DLPNO-CCSD(T) less its local MP2 in triple zeta, with its normal cut-offs, but for a tight one on pairs and looser ones on triples. The bases are jun-cc-pV(n+d)Z for H, B to F and Al to Cl, cc-pwCVnZ for the d block, and aug-cc-pwCVnZ less its highest diffuse shell for the heavier p block, with core potentials from Cu on. The d block's outer cores and the heavier p block's d shells are correlated, and other cores are frozen. On 14 small reactions of ours, the local approximation was 0.014 eV (0.6% of their mean size) from canonical CCSD(T) on average, and at most 0.04 eV (3%), and bound every complex a little too weakly.", "charges_and_bond_orders": "Charges, Wiberg's bond orders (both in intrinsic atomic orbitals) and frontier levels are ωB97M-V's in SMD. Atoms are numbered by their lines in that point's own structure, and angles are in degrees.", "free_energies": "A free energy adds to each method's energy the zero-point and thermal terms of a rigid rotor and harmonic oscillator, with Grimme's free-rotor entropy for soft modes, at 1 mol/L. Each state is the lowest arrangement that was found for it, with no symmetry number or entropy of conformers, so values are for one bond. Changes of conformer and of hydrogen bonds, the moves of protons away from an intermediate's centre or within the reactants' and products' complexes, and a metal's uptake of water are all taken to be fast.", "barriers_and_rates": "The barrier is the largest rise in free energy along the path, from the separate reactants, their complex, or any intermediate that is reached before that rise's top. B3LYP-D4, with estimated thermal terms, judges which minima off the path are so reached. But where such a minimum seemed deep enough to raise the barrier, and its way in lay within about 30 kJ/mol of that top, ωB97M-V at 25 °C settles it for all methods. Every method's barrier is along the path that is lowest by ωB97M-V, which needn't be its own lowest. Rates are Eyring's, with no tunnelling or recrossing. The continuum is that of pure water at 25 °C at every temperature, which is a rough stand-in for a hot or concentrated bath, and its own entropy is counted in the energy. Bringing molecules together costs a gas's entropy here, so a barrier from the separate reactants probably grows too fast with temperature, by roughly 15 kJ/mol in 100 K, and these rates give no reliable activation energy."}, "known_errors": "These calculations missed their check against measurements, in every method. On 31 measured rates of molecules in water, ωB97M-V's barriers are 13 kJ/mol (17%) off on average, which is over a hundredfold in rate. It orders 49 of 53 clearly different pairs of molecules' rates rightly, but its differences are about as far off as the measured ones are large. Against 19 etch rates of Si, Ge and their compounds, each taken as one site's barrier, it's 27 kJ/mol (30%) off, and orders only 16 of 21 clear pairs rightly, so it doesn't predict selectivities. Its 22 activation energies are 30 kJ/mol (51%) too low on average. No molecule tested an oxidation, fluoride's attack on Si, or any bond of Si or Ge but Si–O, and nothing tested HfO₂, ZrO₂, a low-k film or any III–V compound but AlN. For bonds of Ge, ωB97M-V rightly makes SiGe slower than Si in TMAH, but with a barrier 40 kJ/mol (46%) too high. That of Ge in H₂O₂ is 57 (83%) too high, which wrongly makes it slower than Si there, though it really etches far faster. In our own tests, three new searches in place of the one, with an earlier and less thorough way of following them up, moved 102 barriers by 4 kJ/mol (6%) on average, 13 of them by over 10, and by at most 26. Converging and vibrating the structures again in a triple-zeta basis on every atom moved 21 smaller cases' barriers by 1.2 kJ/mol (1.4%) on average, and by at most 4. The forces leave out the grid's response. Adding it, on a finer grid, moved 34 structures' free energies by 0.3 kJ/mol on average (0.4% of a typical barrier), and by at most 3.", "separate_reactants": {"about": "The zero of every level is the cluster alone at 1 mol/L, and the etchant together with its waters at 1 mol/L, each in the continuum.", "cluster": {"centre": "Ge2", "centre's_charge": 0.15, "centre's_neighbours": [{"atoms": "Ge2–H7", "group": "H, which leaves", "length_ang": 1.546, "bond_order": 0.97, "charge": -0.08}, {"atoms": "Ge2–Ge1", "group": "GeH₃", "length_ang": 2.437, "bond_order": 0.99, "charge": 0.28, "angle_from_the_leaving_atom": 110}, {"atoms": "Ge2–Ge3", "group": "GeH₃", "length_ang": 2.437, "bond_order": 0.99, "charge": 0.28, "angle_from_the_leaving_atom": 110}, {"atoms": "Ge2–H8", "group": "H", "length_ang": 1.546, "bond_order": 0.97, "charge": -0.08, "angle_from_the_leaving_atom": 107}], "highest_filled_eV": -9.348, "lowest_empty_eV": 1.337}, "etchant_with_its_waters": {"molecules": "HF₂⁻ + 6 H₂O", "highest_filled_eV": -11.17}}, "mechanism": "direct: no adduct of the new group was found to lie on the path", "lowest_path_found": [{"point": "the reactants' complex", "molecules": "Ge₃H₈ + HF₂⁻ + 6 H₂O", "free_energy_at_25_C_kJ_per_mol": {"ωB97M-V": 31.5, "PBE0-D3(BJ)": 32.7, "r²SCAN-D4": 31.7, "LC-ωPBE-D3(BJ)": 32.0, "ωB97M-V in C-PCM": 39.4}, "energy_without_thermal_terms_by_ωB97M-V_kJ_per_mol": -18.1, "centre": "Ge2", "centre's_charge": 0.14, "centre's_neighbours": [{"atoms": "Ge2–H4", "group": "H, which leaves", "length_ang": 1.542, "bond_order": 0.97, "charge": -0.08}, {"atoms": "Ge2–Ge1", "group": "GeH₃", "length_ang": 2.435, "bond_order": 1.0, "charge": 0.27, "angle_from_the_leaving_atom": 110}, {"atoms": "Ge2–Ge3", "group": "GeH₃", "length_ang": 2.437, "bond_order": 0.99, "charge": 0.27, "angle_from_the_leaving_atom": 110}, {"atoms": "Ge2–H16", "group": "H", "length_ang": 1.547, "bond_order": 0.97, "charge": -0.08, "angle_from_the_leaving_atom": 107}]}, {"point": "saddle 1", "what": "Between the two ends of its descents, Ge2–F5 forms, Ge2–H4 breaks and H20 moves from F6 to H4.", "unstable_mode_per_cm": "536i", "that_mode_mostly_changes": ["F6–H20", "H4–H20", "Ge2–H4"], "free_energy_at_25_C_kJ_per_mol": {"ωB97M-V": 135.9, "PBE0-D3(BJ)": 132.1, "r²SCAN-D4": 126.4, "LC-ωPBE-D3(BJ)": 136.5, "ωB97M-V in C-PCM": 143.6}, "energy_without_thermal_terms_by_ωB97M-V_kJ_per_mol": 91.8, "centre": "Ge2", "centre's_charge": 0.43, "centre's_neighbours": [{"atoms": "Ge2–H4", "group": "H₂, which leaves", "length_ang": 1.955, "bond_order": 0.32, "charge": -0.23}, {"atoms": "Ge2–Ge1", "group": "GeH₃", "length_ang": 2.432, "bond_order": 0.97, "charge": 0.29, "angle_from_the_leaving_atom": 87}, {"atoms": "Ge2–Ge3", "group": "GeH₃", "length_ang": 2.435, "bond_order": 0.97, "charge": 0.29, "angle_from_the_leaving_atom": 84}, {"atoms": "Ge2–F5", "group": "F", "length_ang": 2.021, "bond_order": 0.34, "charge": -0.63, "hydrogen_bonds_accepted": 2, "angle_from_the_leaving_atom": 178}, {"atoms": "Ge2–H16", "group": "H", "length_ang": 1.534, "bond_order": 0.94, "charge": -0.08, "angle_from_the_leaving_atom": 89}], "other_changing_bonds": [{"atoms": "H4–H20", "length_ang": 0.969, "bond_order": 0.48}, {"atoms": "F6–H20", "length_ang": 1.22, "bond_order": 0.34}]}, {"point": "the products' complex", "molecules": "Ge₃H₇F₂⁻ + H₂ + 6 H₂O", "free_energy_at_25_C_kJ_per_mol": {"ωB97M-V": 21.4, "PBE0-D3(BJ)": 38.2, "r²SCAN-D4": 27.0, "LC-ωPBE-D3(BJ)": 28.0, "ωB97M-V in C-PCM": 24.5}, "energy_without_thermal_terms_by_ωB97M-V_kJ_per_mol": -6.6, "centre": "Ge2", "centre's_charge": 0.63, "centre's_neighbours": [{"atoms": "Ge2–H4", "group": "H₂, which leaves", "length_ang": 3.978, "bond_order": 0, "charge": 0.01}, {"atoms": "Ge2–Ge1", "group": "GeH₃", "length_ang": 2.435, "bond_order": 0.97, "charge": 0.26}, {"atoms": "Ge2–Ge3", "group": "GeH₃", "length_ang": 2.436, "bond_order": 0.97, "charge": 0.27}, {"atoms": "Ge2–F5", "group": "F", "length_ang": 2.282, "bond_order": 0.2, "charge": -0.63, "hydrogen_bonds_accepted": 3}, {"atoms": "Ge2–F6", "group": "F", "length_ang": 1.9, "bond_order": 0.46, "charge": -0.68, "hydrogen_bonds_accepted": 0}, {"atoms": "Ge2–H16", "group": "H", "length_ang": 1.54, "bond_order": 0.94, "charge": -0.1}]}], "barrier": {"at_25_C_kJ_per_mol": {"ωB97M-V": 135.9, "PBE0-D3(BJ)": 132.1, "r²SCAN-D4": 126.4, "LC-ωPBE-D3(BJ)": 136.5, "ωB97M-V in C-PCM": 143.6}, "range_over_the_methods_kJ_per_mol": 17.2, "that_range_as_percent_of_ωB97M-V's_barrier": 13, "by_ωB97M-V_it_runs": "from the separate reactants to saddle 1", "its_parts_by_ωB97M-V_kJ_per_mol": {"energy_in_a_vacuum": 101.1, "the_continuum": -9.2, "zero_point_energy": -4.0, "thermal_enthalpy": 5.8, "minus_T_times_entropy": 42.3}, "the_same_rise_by_the_structures'_B3LYP-D4_kJ_per_mol": 130.9}, "rates": [{"celsius": 25, "barrier_by_ωB97M-V_kJ_per_mol": 135.9, "log10_of_the_rate_per_second_with_1_mol_per_L_of_etchant": {"ωB97M-V": -11.0, "PBE0-D3(BJ)": -10.3, "r²SCAN-D4": -9.4, "LC-ωPBE-D3(BJ)": -11.1, "ωB97M-V in C-PCM": -12.4}, "log10_of_the_dilute_rate_constant_from_the_separate_reactants_by_ωB97M-V_L_per_mol_s": -11.0}, {"celsius": 80, "barrier_by_ωB97M-V_kJ_per_mol": 144.9, "log10_of_the_rate_per_second_with_1_mol_per_L_of_etchant": {"ωB97M-V": -8.6, "PBE0-D3(BJ)": -8.0, "r²SCAN-D4": -7.2, "LC-ωPBE-D3(BJ)": -8.7, "ωB97M-V in C-PCM": -9.7}}], "net_reaction": {"about": "That bond's reaction with the neutral reagent, between separate molecules in the continuum with no explicit water, each at 1 mol/L but for water, which is pure. Against eight measured equilibria, ωB97M-V's net reactions are 28 kJ/mol (109%) too favourable for the four in which HF replaces a borate's OH, and 6 (47%) off on average for the rest. Against the NBS tables (Wagman et al., J. Phys. Chem. Ref. Data 11, Suppl. 2, 1982), ωB97M-V in SMD hydrates a lone HF 14 kJ/mol (43%) too weakly, and a water 4 kJ/mol (16%) too strongly, which by itself makes the side with HF too high.", "smiles": "F + [GeH3][GeH2][GeH3] >> [F][GeH]([GeH3])[GeH3] + [H][H]", "free_energy_at_25_C_kJ_per_mol": {"ωB97M-V": -27.2, "PBE0-D3(BJ)": -18.7, "r²SCAN-D4": -31.8, "LC-ωPBE-D3(BJ)": -21.8, "CCSD(T)": -19.0, "ωB97M-V in C-PCM": -24.4}, "energy_without_thermal_terms_by_ωB97M-V_kJ_per_mol": -21.5}, "starts_in_the_search": 10008, "series": ["Ge–H, with H or GeH₃ on the centre, in which what changes is the number of GeH₃ groups on the centre", "MH–H with two M′H₃ groups, in which what changes is the elements M and M′", "GeH(GeH₃)₂–H with each etchant"], "structures_ang": {"the separate cluster": ["Ge 0.078 -1.775 1.013", "Ge -0.942 0.286 0.205", "Ge 0.616 1.564 -1.163", "H 1.325 -1.458 1.865", "H -0.905 -2.591 1.881", "H 0.518 -2.656 -0.175", "H -2.202 -0.053 -0.624", "H -1.400 1.145 1.406", "H -0.028 2.865 -1.689", "H 1.074 0.728 -2.376", "H 1.867 1.945 -0.344"], "the reactants' complex": ["Ge 2.079 -3.025 1.908", "Ge 3.049 -1.359 0.421", "Ge 3.418 0.761 1.563", "H 2.131 -1.148 -0.801", "F -1.064 -1.693 -0.115", "F -0.439 0.067 1.210", "O -2.005 2.921 -0.953", "O -2.707 0.903 -2.783", "O -3.624 -0.735 -0.709", "O -2.914 1.278 1.131", "O -0.237 -0.380 -2.444", "O 0.524 1.697 -0.696", "H 3.107 -3.445 2.981", "H 0.838 -2.465 2.632", "H 1.655 -4.292 1.133", "H 4.402 -1.885 -0.113", "H 2.260 1.081 2.529", "H 3.530 1.925 0.552", "H 4.725 0.712 2.383", "H -0.744 -0.853 0.549", "H -1.059 2.662 -0.914", "H -2.396 2.445 -0.182", "H -1.841 0.431 -2.791", "H -2.526 1.688 -2.216", "H -3.401 -0.181 -1.494", "H -2.784 -1.199 -0.511", "H -3.315 0.597 0.544", "H -2.019 0.913 1.302", "H 0.170 0.374 -1.964", "H -0.511 -0.977 -1.719", "H 0.285 1.145 0.086", "H 1.415 2.034 -0.520"], "saddle 1": ["Ge 2.530 0.422 -1.870", "Ge 0.942 -0.940 -0.630", "Ge 0.949 -3.373 -0.737", "H 2.343 -1.189 0.711", "F -0.537 -0.740 -1.992", "F 2.612 0.374 2.220", "O 0.542 2.066 2.323", "O -2.665 -1.913 -0.821", "O -1.690 0.612 2.809", "O 0.196 3.135 -0.207", "O -1.719 1.648 -1.449", "O -3.254 0.472 0.533", "H 1.942 0.849 -3.229", "H 2.893 1.686 -1.063", "H 3.817 -0.391 -2.111", "H 0.076 -0.272 0.446", "H 0.040 -3.875 -1.876", "H 0.444 -3.956 0.599", "H 2.385 -3.877 -0.981", "H 2.441 -0.483 1.368", "H 1.311 1.449 2.269", "H 0.440 2.440 1.415", "H -1.892 -1.538 -1.303", "H -2.292 -2.623 -0.277", "H -2.144 1.050 3.545", "H -0.872 1.155 2.648", "H -0.485 2.588 -0.682", "H 1.022 2.980 -0.690", "H -1.271 0.827 -1.751", "H -2.308 1.326 -0.724", "H -3.093 -0.423 0.158", "H -2.703 0.515 1.350"], "the products' complex": ["Ge -1.270 2.770 -0.856", "Ge 1.049 2.054 -1.052", "Ge 1.660 0.295 -2.621", "H 0.690 5.503 0.896", "F 0.320 0.301 0.216", "F 1.696 3.530 -2.057", "O -2.172 -1.709 1.974", "O -0.888 0.711 2.511", "O 0.050 -3.130 2.699", "O 1.643 -1.972 0.719", "O -1.561 -1.370 -0.725", "O 0.432 -3.283 -1.359", "H -1.501 4.101 -1.605", "H -1.668 2.971 0.620", "H -2.201 1.702 -1.465", "H 1.979 2.290 0.153", "H 2.618 -0.720 -1.966", "H 2.359 0.890 -3.864", "H 0.401 -0.460 -3.091", "H 0.743 4.744 0.872", "H -1.834 -0.829 2.262", "H -2.053 -1.681 0.994", "H -1.422 1.513 2.405", "H -0.404 0.619 1.649", "H -0.803 -2.682 2.460", "H -0.095 -4.068 2.502", "H 1.205 -1.101 0.563", "H 1.131 -2.381 1.455", "H -0.988 -2.112 -1.018", "H -0.908 -0.684 -0.449", "H 0.832 -2.966 -2.183", "H 0.960 -2.848 -0.640"]}, "run_times": ["search by a learned potential (OrbMol-v2) plus a model of solvation (32 atoms): 954 s on 32 vCPUs (AMD EPYC).", "convergence of saddles, with the descents to their ends, by B3LYP-D4 in C-PCM water, in PySCF (32 atoms): 1,389 s on 16 vCPUs (AMD EPYC).", "relaxation of the lowest candidates by B3LYP-D4 in C-PCM water, in PySCF, 2 runs (32 atoms): 914 to 1,309 s each on 16 vCPUs (AMD EPYC).", "vibrations by B3LYP-D4 in C-PCM water, in PySCF, 3 runs (32 atoms): 1,047 to 2,067 s each on 32 vCPUs (AMD EPYC).", "search by a learned potential (OrbMol-v2) plus a model of solvation, 3 runs (11 to 21 atoms): 69 to 1,103 s each on 16 vCPUs (AMD EPYC).", "relaxation of the lowest candidates by B3LYP-D4 in C-PCM water, in PySCF, 5 runs (2 to 21 atoms): 12 to 281 s each on 4 vCPUs (AMD EPYC).", "vibrations by B3LYP-D4 in C-PCM water, in PySCF, 4 runs (2 to 11 atoms): 4 to 311 s each on 4 vCPUs (AMD EPYC).", "vibrations by B3LYP-D4 in C-PCM water, in PySCF (21 atoms): 340 s on 16 vCPUs (AMD EPYC).", "search by a learned potential (OrbMol-v2) plus a model of solvation, 2 runs (2 atoms): 11 to 13 s each on 4 vCPUs (AMD EPYC).", "def2-TZVPD single points in PySCF, in four functionals in SMD water, and in ωB97M-V also in C-PCM and a vacuum, 3 runs (32 atoms): 785 to 1,002 s each on 8 vCPUs (AMD EPYC).", "def2-TZVPD single points in PySCF, in four functionals in SMD water, and in ωB97M-V also in C-PCM and a vacuum, 5 runs (2 to 21 atoms): 5 to 374 s each on 4 vCPUs (AMD EPYC, Intel Xeon)."]}